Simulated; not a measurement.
{"step": "Ni(EtCp)2* → Ni(EtCp)* + (EtCp)*", "covered_by": "CH3*, 12 in the cell, or 7.3 a nm²", "abbreviations": {"EtCp": "ethylcyclopentadienyl, C7H9"}, "face": "NiAl(110)", "about": "Part of a network of reactions for the thermal atomic layer deposition of NiAl on itself. The slab was cut from the crystal at rev-vdW-DF2's lattice (a = 2.881 Å), and is 6.2 Å thick, with its lowest 50% of atoms held and Al and Ni outermost. In rev-vdW-DF2 it had the lowest surface energy of 8 endings of 5 low-index faces that aren't polar, each in its smallest cell, at chemical potentials midway between those of the film's equilibria with its two neighbouring solids. In rev-vdW-DF2's tests of this slab with Cl, CO and an adatom, a finer k-mesh than the energies' moved an energy of adsorption by up to 0.02 eV (1.2%), a wider cell (where the site was the same) by 0.01 eV (1.1%), and more held layers by 0.04 eV (2.9%), where the percentages are of those energies' mean size.", "method": "Plane-wave PAW DFT in our DFT code. rev-vdW-DF2 made the structures and vibrations, from starts that learned potentials proposed, and r²SCAN+rVV10, optB88-vdW and RPBE are single points on those structures. optB88-vdW is close kin to rev-vdW-DF2, so their agreement shows little. RPBE has no dispersion, so it binds large fragments too weakly, to the slab and to each other. A star marks what is adsorbed. Energies are electronic, with no zero-point energy unless they say so. PET-MAD ran with D3 dispersion. The slab is Al56Ni56, with its lowest 56 atoms held, in a cell of 1.64 nm² by 27.5 Å, with a dipole correction. Its k-mesh is 2×2 shifted for structures and 3×3 for energies, which are extrapolated from a Gaussian smearing of 0.2 eV. Each energy had a search for lower electronic states. rev-vdW-DF2's also tested for a magnet, and the other methods have spin only where it found one. In a bond or a structure the slab's atoms are marked (s) and the layer's (l), and z is from the slab's highest atom under the layer alone. Atoms count as bonded within 1.22 times the sum of their covalent radii plus 0.1 Å, and hollows of different stacking aren't told apart. Wavenumbers are with the slab held still, so by the reduced mass the stretch of a bond to one of its atoms is too low, by up to about half where that atom is much the lighter. The layer is held still too, so the stretch of a heavy atom's bond to one of its light atoms can be several times too low. The layer's copies are spectators, and whatever the equation names is added to them. Every structure has that same count, which stay whole on the slab but are arranged anew, and its energy is taken against the layer alone, as its own search arranged it, which needn't be the lowest way. What is added can squeeze the spectators into the rest of a small cell, which can cost more than on a wide face at this coverage. Only a metal atom that is added, bare or in a complex, may bond to spectators, and not if one of its ligands is their like. Any other bond to one counts as another species, and so as another step. Whether such a layer would form, or last at a process's temperature, isn't tested here. Each reactant and product is at its lowest found, in a cell of its own with the whole layer. But Ni(EtCp)2* was sought by landing the free molecule, so a lower form may lie behind a barrier. A path may pass through such a form, and the values still count from the given one.", "the_layer_alone_in_rev-vdW-DF2": {"copies_by_their_bonds": {"C to 1 Al": 7, "C to 1 Al and 2 Ni": 5}}, "search": "The learned potential PET-MAD began 32 scans, tried tops in 112 further arrangements of the spectators, and refined the lowest. DFT tried 2 of its lowest paths, and a lower one may exist. Moves between sites, of the spectators too, are taken to be faster than the step.", "known_errors": ["Against 15 barriers of small molecules on Ru, Rh, Ir and NiAl, derived from measurements (three are those of functionals that match molecular beams, one of them RPBE), the mean absolute error was 0.41 eV (46% of the mean size) in rev-vdW-DF2, 0.50 (55%) in r²SCAN+rVV10, 0.35 (39%) in optB88-vdW and 0.16 (18%) in RPBE. On average rev-vdW-DF2 put the 7 from the gas 0.56 eV (77%) too low, the 5 splittings on the surface 0.29 eV (31%) too low and the 3 recombinations 0.28 eV (22%) too high. In rev-vdW-DF2, 29 differences between them of over 0.2 eV (0.87 on average) were 58% off, and 86% had the right sign. So rev-vdW-DF2 missed our pass mark (0.2 eV and 25%, with differences under 50% off and 85% right in sign). RPBE met it. Trends between faces are barely tested. No measured case had a halogen, a precursor or a large ligand, or was on Mo or a silicide.", "In all 26 whole reactions that were checked against tabulated enthalpies (of metal halides, carbonyls and RuO₄), all four methods put the way from the gaseous precursor to the film too far uphill, by a mean 1.6 to 1.9 eV a molecule (47% to 57% of the mean size). Their spread doesn't show this error, and how it's shared among the steps is unknown.", "That check is of clean faces. Among spectators only two values were checked, water's binding among O on Ru and CO's barrier to burning among O on Rh (with 0.44 of a layer, against the measured 0.5), and the mean absolute error was 0.18 eV (20% of the mean size) in rev-vdW-DF2, 0.33 (37%) in r²SCAN+rVV10, 0.18 (21%) in optB88-vdW and 0.27 (30%) in RPBE. These are too few for a pass.", "A lower arrangement may exist. A fragment that is no step's reactant has seldom had such a start.", "Of 161 random states and tops on covered faces, a search twice as long from another seed found one lower by over 0.1 eV for 29 (18%), by 1.12 eV at most, and only a higher one for 25. It found one for 1 of the 2 that had none.", "In 14 random cases with no spin in the narrower cells, VASP's r²SCAN+rVV10 gave the saddles' heights over their two ends within 0.008 eV of this program's on average (1.0% of their mean size), and 0.04 eV at worst."], "outcome": "The top is a saddle that was converged on DFT's forces, with a negative curvature along its mode. DFT relaxations from its two sides gave the structures before and after it. Those could stop at 0.05 eV/Å, so either may be a shelf and no true minimum.", "top_above_the_reactants_eV": {"covered": {"r²SCAN+rVV10": 2.67, "optB88-vdW": 2.62, "RPBE": 3.56}, "clean": {"rev-vdW-DF2": 0.75, "r²SCAN+rVV10": 0.88, "optB88-vdW": 0.78, "RPBE": 1.16}}, "top_above_the_free_molecule_eV": {"covered": {"r²SCAN+rVV10": 1.82, "optB88-vdW": 1.65, "RPBE": 4.13, "signs": "agree"}, "clean": {"rev-vdW-DF2": -0.28, "r²SCAN+rVV10": -0.15, "optB88-vdW": -0.36, "RPBE": 1.34}}, "rise_of_the_top_from_the_clean_face_eV": {"r²SCAN+rVV10": 1.97, "optB88-vdW": 2.01, "RPBE": 2.79, "signs": "agree"}, "rates": {"about": "By transition-state theory, at kT/h over the highest in free energy of the top and the two sides, with no tunnelling, diffusion or count of equivalent paths. Where two fragments meet, a constant is per site, and is to be multiplied by both coverages. The adsorbate's atoms vibrate harmonically on a rigid slab, with imaginary modes and those under 50 cm⁻¹ raised to that, which understates the entropy of what is loosely bound. They leave out the layer's own vibrations and the entropy of its arrangements. The products apart have no energy here, so no rise to them is counted.", "°C": [200, 300, 400], "forward": {"rev-vdW-DF2_zero_point_change_to_the_top_eV": -0.05, "rev-vdW-DF2_prefactor_over_the_top_at_300_°C_per_s": "1.7e+12", "log10_rate_constant_per_s": {"rev-vdW-DF2": [-14.1, -9.5, -6.2], "r²SCAN+rVV10": [-15.7, -10.8, -7.3], "optB88-vdW": [-15.1, -10.3, -7.0], "RPBE": [-25.2, -18.6, -14.0], "range": [11.1, 9.1, 7.8], "range_without_RPBE": [1.6, 1.3, 1.1]}}, "from_the_gas": {"about": "Of an ideal gas that is trapped at every collision, and then either leaves or takes this step, on 15 sites a nm². It assumes a free way to where the path begins, which may be a ready hole in the layer, so the real chance may be orders of magnitude lower.", "collisions_per_site_and_s_at_10_Pa": [5200.0, 4700.0, 4300.0], "log10_chance_per_collision_if_the_way_in_is_free": {"rev-vdW-DF2": [-25.6, -22.2, -19.8], "r²SCAN+rVV10": [-26.2, -22.7, -20.2], "optB88-vdW": [-24.4, -21.2, -18.9], "RPBE": [-50.8, -43.0, -37.5], "range": [26.4, 21.8, 18.6], "range_without_RPBE": [1.8, 1.5, 1.3]}}}, "in_rev-vdW-DF2": {"apart": {"Ni(EtCp)2*": "it lies clear of the slab"}, "along_the_path": {"before": {"eV_against_the_top_on_the_structures_mesh": -1.78, "parting_Ni1–C30_Å": 2.14, "bonded": "it lies clear of the slab"}, "top": {"eV_against_the_top_on_the_structures_mesh": 0.0, "parting_Ni1–C30_Å": 2.79, "bonded": "C to 1 Al; C to 1 Ni; Ni to a spectator's C; Ni to a spectator's H"}, "after": {"eV_against_the_top_on_the_structures_mesh": -0.28, "parting_Ni1–C30_Å": 4.03, "bonded": "C to 1 Al; C to 1 Ni; Ni to a spectator's C; Ni to a spectator's H"}}, "at_the_top": {"bonds_to_the_slab_Å": {"C30–Al(s)": [2.44], "C32–Ni(s)": [2.32]}, "own_bonds_Å": {"C2–C6": 1.53, "Ni1–C9": 2.14, "C6–C9": 1.5, "Ni1–C10": 2.09, "C9–C10": 1.44, "Ni1–C12": 2.12, "C10–C12": 1.43, "Ni1–C14": 2.14, "C12–C14": 1.43, "Ni1–C16": 2.14, "C9–C16": 1.43, "C14–C16": 1.43, "C18–C22": 1.53, "C22–C25": 1.5, "C25–C26": 1.41, "C26–C28": 1.41, "C28–C30": 1.41, "C25–C32": 1.43, "C30–C32": 1.47}, "bader_charge_e": -0.28, "bader_charges_e": {"Ni1": 0.57, "C2": 0.03, "C6": 0.07, "C9": -0.09, "C10": -0.13, "C12": -0.11, "C14": -0.11, "C16": -0.12, "C18": 0.03, "C22": 0.06, "C25": -0.03, "C26": -0.06, "C28": -0.05, "C30": -0.32, "C32": -0.18}, "work_function_eV": {"the_layer_alone": 4.2, "with_it": 3.86}, "moment_of_the_cell_μB": 1.27, "wavenumbers_cm-1": "57i 38 47 59 66 68 75 93 97 103 122 129 152 161 191 212 220 229 231 250 290 303 347 414 418 513 550 572 589 604 617 648 699 750 753 758 766 777 809 818 819 849 859 884 894 970 971 975 1003 1027 1032 1035 1046 1048 1051 1057 1062 1162 1187 1213 1218 1236 1248 1276 1288 1323 1324 1343 1348 1362 1364 1379 1403 1414 1425 1445 1445 1453 1455 1459 1469 2879 2902 2914 2937 2942 2947 3002 3003 3006 3008 3017 3095 3099 3112 3112 3123 3133 3144", "to_the_nearest_spectators_Å": ["Ni1–C(l) 2.25", "Ni1–H(l) 1.76", "H31–H(l) 1.97", "H23–H(l) 2.14"], "structure_Å": "Ni1 0.00 0.00 3.50; C2 -3.15 -0.75 5.66; H3 -3.16 -1.05 4.61; H4 -2.83 -1.61 6.27; H5 -4.19 -0.50 5.95; C6 -2.23 0.45 5.88; H7 -2.25 0.73 6.95; H8 -2.63 1.33 5.33; C9 -0.81 0.23 5.47; C10 -0.12 -1.03 5.32; H11 -0.57 -2.02 5.40; C12 1.26 -0.78 5.03; H13 2.03 -1.53 4.87; C14 1.43 0.64 4.96; H15 2.36 1.16 4.73; C16 0.16 1.25 5.23; H17 -0.03 2.32 5.25; C18 2.00 -5.29 4.44; H19 1.63 -4.75 5.33; H20 3.01 -5.65 4.66; H21 1.35 -6.18 4.31; C22 2.00 -4.39 3.21; H23 2.44 -4.94 2.35; H24 2.69 -3.55 3.38; C25 0.66 -3.83 2.83; C26 -0.59 -4.16 3.38; H27 -0.79 -5.00 4.03; C28 -1.54 -3.20 2.98; H29 -2.59 -3.18 3.28; C30 -0.91 -2.26 2.13; H31 -1.30 -1.28 1.85; C32 0.49 -2.69 1.98; H33 1.30 -1.95 1.94; Al(s) -1.50 -2.74 -0.18; Ni(s) 0.81 -3.53 -0.16; C(l) 0.21 1.38 1.74; H(l) 0.63 0.34 1.89; H(l) -2.92 -0.28 2.38; H(l) 1.94 -7.01 2.10"}}, "notes": ["On the clean face, the saddle's mode hardly changes the reacting Ni–C distance, so it's mainly another motion, such as a turn, a slide or an approach to the slab.", "In RPBE the reactant lies above the free molecule at this structure, so barriers and rates from that state mean little there."], "run_times": ["a search for a fragment's layers with the learned potential PET-MAD (208 atoms): 7,229 s on 16 vCPUs (AMD EPYC).", "anneals by molecular dynamics, and relaxations with a learned potential, and not DFT (160 atoms): 161 s on one shared H100.", "relaxations with a learned potential, and not DFT (160 atoms): 2 s on one shared H100.", "rev-vdW-DF2 relaxation of a slab in our DFT code, 4 runs (160 atoms): 158 to 343 s each on 16 vCPUs (AMD EPYC, Intel Xeon).", "rev-vdW-DF2 single point on a slab in our DFT code, with a search for lower electronic states, 3 runs (160 atoms): 44 to 1,253 s each on 16 vCPUs (AMD EPYC, Intel Xeon).", "a search for a fragment's poses with the learned potential PET-MAD (145 atoms): 639 s on 16 vCPUs (AMD EPYC).", "a search for a step's saddles with the learned potential PET-MAD, 2 runs (145 to 193 atoms): 3,318 to 9,210 s each on 16 vCPUs (AMD EPYC, Intel Xeon).", "a search for a fragment's poses among spectators with the learned potential PET-MAD (193 atoms): 1,250 s on 16 vCPUs (AMD EPYC).", "rev-vdW-DF2 search for a saddle and its ends in our DFT code, with the learned potential PET-MAD choosing the steps, 2 runs (193 atoms): 6,693 to 27,882 s each on 16 vCPUs (Intel Xeon).", "r²SCAN+rVV10 single point on a slab in our DFT code, with a search for lower electronic states (160 atoms): 248 s on 16 vCPUs (AMD EPYC).", "optB88-vdW single point on a slab in our DFT code, with a search for lower electronic states (160 atoms): 165 s on 16 vCPUs (AMD EPYC).", "RPBE single point on a slab in our DFT code, with a search for lower electronic states (160 atoms): 100 s on 16 vCPUs (AMD EPYC).", "rev-vdW-DF2 relaxation of a held top in our DFT code, with the learned potential PET-MAD choosing the steps (193 atoms): 580 s on 16 vCPUs (Intel Xeon).", "rev-vdW-DF2 single point on a slab in our DFT code, with a search for lower electronic states (193 atoms): 728 s on 32 vCPUs (Intel Xeon).", "r²SCAN+rVV10 single point on a slab in our DFT code, with a search for lower electronic states (193 atoms): 414 s on 32 vCPUs (Intel Xeon).", "optB88-vdW single point on a slab in our DFT code, with a search for lower electronic states (193 atoms): 301 s on 32 vCPUs (Intel Xeon).", "RPBE single point on a slab in our DFT code, with a search for lower electronic states (193 atoms): 482 s on 32 vCPUs (Intel Xeon).", "rev-vdW-DF2 force constants of an adsorbate by finite differences in our DFT code, 6 runs (193 atoms): 1,388 to 6,917 s each on 16 vCPUs (AMD EPYC, Intel Xeon)."]}